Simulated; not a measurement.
{"formula": "Ag2CdGeTeSe3", "space_group": "Cm", "property": "electronic permittivity and Born charges", "method": {"name": "HSE06 perturbation theory, with the ions held, on the structure from r²SCAN+rVV10", "program": "dft", "known_error": "In our tests of HSE06 on 19 crystals without moments, the electronic permittivity was typically 2% from the measured one, and at worst 35% too low."}, "notes": ["The structure's stability wasn't tested in HSE06.", "The values leave out spin–orbit coupling.", "The remaining notes are on the crystal's structure and ground state.", "r²SCAN+rVV10 puts Cu's and Ag's filled d levels too high, so such a compound's gap is typically 0.6 to 1.1 eV too narrow, and can close."], "caution": "Some of these results are doubtful; see the notes after them.", "values": {"electronic_permittivity": null, "refractive_index": null, "principal_refractive_indices": null, "birefringence": null, "reflectance_below_the_gap": null, "electronic_polarisability_Å3_per_formula_unit": null, "electronic_permittivity_tensor": null, "born_charges_e": null}, "structure": {"cell": {"a": 8.529, "b": 8.358, "c": 7.38, "beta": 124.12}, "sites": [["Ag", "4b", 0, 0.2287, 0], ["Cd", "2a", 0.4705, 0, 0.4801], ["Ge", "2a", 0.9653, 0, 0.4816], ["Te", "2a", 0.3313, 0, 0.7476], ["Se", "2a", 0.8499, 0, 0.7087], ["Se", "4b", 0.3644, 0.2721, 0.2451]], "relaxed_in": "r²SCAN+rVV10", "starting_structure": "a calculated one from the Open Quantum Materials Database"}, "ground_state": {"method": "r²SCAN+rVV10", "program": "dft", "energy_above_hull_meV_per_atom": 40, "magnetic_order": "none"}, "notes_on_the_results": {"notes": ["The numbers that follow are only as calculated, and are too unsure to count as results. The response to a field didn't converge with the k-points of our usual mesh, and no finer one was run.", "Electronic permittivity ε∞, with the ions held: 7.24 along b, and from 7.29 to 7.60 in the plane of a and c, with a mean of 7.38. Well below the gap and above the vibrations, the mean gives a refractive index of 2.716, and the birefringence is 0.067.", "Born charges in e, as means over directions: Ag +1.20, Cd +2.40 (principal values +1.66, +2.76 and +2.78), Ge +2.62, Te −1.45 (principal values −2.12, −1.41 and −0.83), Se1 −1.97 (principal values −2.90, −1.76 and −1.26), Se2 −2.00 (principal values −2.87, −1.74 and −1.38).", "Where the gap without exact exchange is narrow or closed, as it is here, HSE06's electronic permittivity can be far off."]}, "run_times": {"this_property": ["HSE06 single point (8 atoms, 36 k-points): 24 s on 16 vCPUs (AMD EPYC).", "HSE06 DFPT permittivity and Born charges with their ground state (8 atoms, 36 k-points): 15 min on 16 vCPUs (AMD EPYC).", "Together these used 4.1 vCPU-hours."]}}